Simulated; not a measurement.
{"material": "amorphous Al₆₇La₂₆Si₇ oxide", "family": "silicate glasses and oxynitrides", "design": {"base": "Al", "second": "Si", "second_percent": 7, "third": "La", "third_percent": 26, "fourth": null, "fourth_percent": 0, "nitrogen": 0}, "nominal_atomic_percent": {"Al": 26.43, "La": 10.26, "O": 60.55, "Si": 2.76}, "method": "One cell of this glass, which learned potentials quenched from the melt and DFT then relaxed. One cell's values scatter about the glass's. Springs kept the hot anions from pairing. So fast a quench leaves more disorder than a real glass has, and the composition may really crystallise or unmix. VASP then calculated the cells in r²SCAN+rVV10 at one k-point, without spin. A cell counts as relaxed if no force is over 0.15 eV/Å. A learned potential proposes how the ions follow a strain or a field, and directions in which it slides are pinned. That can leave one cell's modulus a fifth too high. The moduli are Voigt's averages, an upper bound. Neighbours are counted within 1.32 times the cation's usual distance to its three nearest anions, and their means are over the cations. The mean bond length averages each kind of bond's median. The formation energy is from the elements' crystals and molecules, whose runs had their own cutoff and k-meshes, with no correction. The electrons' responses are plain r²SCAN's. The spectrum is of independent electrons on a finer mesh, with the empty bands raised by HSE06's shift. Tauc's line is fitted where α is 30,000 to 200,000 per cm, and no gap is given where it ends well below the cells' lowest transitions. The index is at 633 nm, from ε∞ in a finite field, with that spectrum's dispersion.", "check_against_measurements": {"summary": "Against measurements on dense films and bulk glasses of oxides and oxynitrides, this method's mean error, and its root-mean-square error in a change, were: density 1% low and 5% (45 cases); Young's modulus 18% low and 21% (29 cases); index 1% high and 3% (34 cases); dielectric constant κ 3% low and 37% (76 cases); Tauc gap 13% low and 23% (31 cases, and 1 with no value). Over amorphous materials of all sorts, they were 1% high and 2% for 50 bond lengths, and 1% high and 13% for 53 coordination numbers. No formation energy or thermal conductivity was compared.", "properties": {"density": {"bar": "met", "least_change_taken_as_resolved": "12%"}, "Young's modulus": {"bar": "missed, with an error in a change of 21% (23% among films), against a bar of 11% and 64% for predicting no change", "least_change_taken_as_resolved": "26%"}, "refractive index": {"bar": "missed, with an error in a change of 4.1% among films, against a bar of 3.5% and 19% for predicting no change", "least_change_taken_as_resolved": "7%"}, "dielectric constant κ": {"bar": "missed, with an error in a change of 37% (45% among films), against a bar of 15% and 90% for predicting no change", "least_change_taken_as_resolved": "45%"}, "Tauc gap": {"bar": "missed, with an error in a change of 23%, against a bar of 9% and 39% for predicting no change", "least_change_taken_as_resolved": "26%"}, "mean bond length": {"bar": "missed, with an error in a change of 2.7% among films, against a bar of 2% and 22% for predicting no change", "least_change_taken_as_resolved": "4%"}, "mean coordination number": {"bar": "missed, with an error in a change of 13% (15% among films), against a bar of 10% and 69% for predicting no change", "least_change_taken_as_resolved": "17%"}}}, "atoms_in_the_cell": {"Al": 26, "La": 10, "O": 60, "Si": 3}, "density_g_per_cm3": 4.043, "youngs_modulus_gpa": 96.66, "mean_coordination": 4.949, "mean_bond_length_angstrom": 2.034, "formation_energy_ev_per_atom": -3.356, "static_dielectric_constant": 12.012, "refractive_index": 1.763, "tauc_gap_ev": 6.237, "bulk_modulus_gpa": 91.06, "shear_modulus_gpa": 36.528, "electronic_dielectric_constant": 3.055, "hse06_gap_between_levels_at_gamma_ev": 5.423, "failures": [], "structure_from_the_learned_potential": {"cubic_cell_side_angstrom": 10.876, "positions_angstrom": {"Al": [[4.283, 8.916, 8.823], [0.416, 5.802, 9.135], [7.678, 8.015, 10.771], [1.783, 7.756, 7.349], [6.86, 7.294, 7.908], [7.443, 3.219, 10.378], [3.246, 3.896, 9.068], [10.299, 0.996, 2.335], [2.224, 7.592, 10.397], [3.404, 0.756, 10.164], [9.653, 10.302, 10.395], [7.545, 0.945, 1.287], [10.419, 7.262, 0.803], [4.151, 5.872, 6.408], [2.745, 10.637, 6.622], [6.197, 4.098, 7.506], [1.976, 7.176, 2.213], [1.544, 2.922, 2.815], [3.806, 4.805, 3.395], [9.357, 4.731, 6.497], [6.949, 3.946, 2.394], [8.689, 5.248, 9.503], [6.085, 8.962, 2.236], [3.445, 2.947, 0.861], [9.586, 7.738, 6.079], [3.749, 8.482, 4.34]], "La": [[5.131, 6.014, 0.623], [6.833, 0.025, 8.596], [0.605, 9.635, 4.408], [7.642, 9.966, 4.719], [0.373, 2.505, 9.987], [1.951, 3.32, 5.921], [8.516, 2.377, 4.704], [4.104, 0.836, 3.277], [10.372, 5.233, 3.447], [6.813, 6.205, 4.702]], "O": [[0.261, 2.278, 7.633], [1.174, 7.409, 8.982], [2.868, 2.187, 9.321], [9.453, 8.74, 4.674], [8.182, 4.519, 3.499], [10.838, 9.136, 0.196], [10.375, 3.731, 5.475], [1.555, 4.488, 9.048], [0.975, 0.04, 6.663], [5.937, 10.717, 6.463], [3.449, 6.175, 2.278], [5.958, 5.974, 7.086], [8.01, 8.002, 6.8], [6.839, 10.532, 2.187], [3.678, 1.284, 6.519], [3.081, 10.0, 5.044], [7.697, 4.119, 6.351], [10.071, 6.043, 10.394], [9.157, 3.59, 10.224], [3.994, 4.189, 10.633], [3.831, 7.55, 9.828], [1.797, 0.052, 10.494], [4.55, 9.321, 2.996], [1.696, 2.868, 1.039], [4.497, 10.573, 9.359], [0.344, 8.156, 6.485], [7.106, 4.257, 8.999], [6.886, 8.141, 3.561], [5.768, 1.737, 4.759], [7.047, 1.531, 10.556], [6.113, 8.157, 0.69], [2.932, 9.148, 7.644], [2.353, 8.741, 0.994], [2.529, 6.296, 6.869], [7.595, 6.759, 9.467], [9.359, 0.646, 0.843], [9.164, 0.635, 6.573], [6.863, 4.34, 0.715], [1.4, 6.506, 0.552], [4.046, 1.287, 0.827], [10.215, 0.293, 8.977], [9.857, 5.333, 8.063], [10.606, 2.673, 2.726], [4.001, 4.618, 5.142], [3.74, 3.223, 2.565], [1.726, 4.469, 3.69], [4.28, 4.322, 7.722], [2.181, 7.976, 3.771], [6.034, 2.256, 7.407], [0.859, 10.773, 2.107], [4.619, 7.291, 5.281], [8.157, 9.547, 10.034], [0.17, 7.24, 2.482], [8.749, 7.573, 1.131], [7.403, 2.253, 2.433], [9.373, 6.136, 5.436], [2.038, 1.773, 4.086], [5.634, 5.006, 2.951], [9.478, 0.384, 3.721], [5.909, 8.639, 8.375]], "Si": [[5.317, 1.34, 6.267], [10.553, 0.783, 7.402], [1.299, 9.952, 0.782]]}}, "structure_relaxed_by_dft": {"cubic_cell_side_angstrom": 10.879, "positions_angstrom": {"Al": [[4.289, 8.922, 8.826], [0.404, 5.802, 9.122], [7.677, 8.02, 10.769], [1.784, 7.758, 7.355], [6.861, 7.297, 7.914], [7.456, 3.218, 10.378], [3.245, 3.911, 9.076], [10.315, 1.007, 2.34], [2.225, 7.576, 10.399], [3.413, 0.756, 10.167], [9.66, 10.304, 10.397], [7.559, 0.941, 1.283], [10.425, 7.267, 0.8], [4.148, 5.871, 6.419], [2.73, 10.638, 6.626], [6.193, 4.093, 7.511], [1.979, 7.172, 2.216], [1.564, 2.931, 2.82], [3.79, 4.808, 3.406], [9.342, 4.74, 6.498], [6.961, 3.948, 2.387], [8.687, 5.254, 9.52], [6.083, 8.964, 2.228], [3.441, 2.947, 0.855], [9.585, 7.743, 6.089], [3.752, 8.488, 4.349]], "La": [[5.143, 6.015, 0.631], [6.852, 0.025, 8.592], [0.602, 9.623, 4.395], [7.628, 9.96, 4.694], [0.371, 2.51, 9.987], [1.946, 3.313, 5.939], [8.539, 2.381, 4.714], [4.097, 0.838, 3.273], [10.377, 5.243, 3.456], [6.794, 6.19, 4.711]], "O": [[0.265, 2.275, 7.629], [1.171, 7.405, 8.986], [2.884, 2.204, 9.349], [9.451, 8.754, 4.689], [8.182, 4.52, 3.5], [10.845, 9.14, 0.193], [10.376, 3.742, 5.485], [1.55, 4.489, 9.037], [0.959, 0.03, 6.662], [5.95, 10.715, 6.457], [3.464, 6.186, 2.29], [5.955, 5.975, 7.1], [8.015, 8.002, 6.813], [6.858, 10.524, 2.177], [3.676, 1.274, 6.516], [3.072, 9.994, 5.054], [7.685, 4.126, 6.345], [10.078, 6.052, 10.392], [9.173, 3.597, 10.236], [3.983, 4.21, 10.647], [3.831, 7.55, 9.822], [1.803, 0.053, 10.492], [4.566, 9.341, 3.018], [1.692, 2.85, 1.04], [4.505, 10.581, 9.354], [0.348, 8.141, 6.48], [7.121, 4.25, 8.996], [6.878, 8.117, 3.546], [5.767, 1.723, 4.748], [7.066, 1.527, 10.554], [6.108, 8.164, 0.681], [2.93, 9.153, 7.65], [2.357, 8.737, 0.993], [2.527, 6.292, 6.878], [7.589, 6.757, 9.474], [9.38, 0.647, 0.843], [9.143, 0.653, 6.58], [6.892, 4.357, 0.708], [1.405, 6.498, 0.564], [4.051, 1.287, 0.834], [10.205, 0.292, 8.975], [9.846, 5.337, 8.064], [10.621, 2.685, 2.739], [4.025, 4.621, 5.147], [3.7, 3.227, 2.568], [1.742, 4.489, 3.692], [4.28, 4.321, 7.728], [2.187, 7.987, 3.764], [6.031, 2.257, 7.4], [0.868, 10.78, 2.106], [4.612, 7.292, 5.291], [8.166, 9.545, 10.034], [0.17, 7.245, 2.484], [8.755, 7.578, 1.124], [7.408, 2.255, 2.422], [9.361, 6.144, 5.433], [2.029, 1.775, 4.101], [5.629, 4.98, 2.945], [9.466, 0.396, 3.713], [5.916, 8.647, 8.377]], "Si": [[5.317, 1.335, 6.264], [10.545, 0.781, 7.401], [1.307, 9.952, 0.778]]}}, "run_times": ["melt and quench on the learned potential PET-MAD-S 1.6 (with VASP's single points, to correct its pressure), 6 runs (99 to 101 atoms): 3,152 to 4,025 s each on 4 vCPUs (Intel Xeon).", "r²SCAN+rVV10 relaxation in VASP, 6 runs (99 to 101 atoms): 250 to 1,156 s each on 16 vCPUs (AMD EPYC, Intel Xeon).", "r²SCAN response to a field in VASP, 4 runs (99 to 101 atoms): 849 to 3,050 s each on 16 vCPUs (AMD EPYC, Intel Xeon).", "r²SCAN+rVV10 force constants in VASP, 4 runs (99 to 101 atoms): 585 to 1,268 s each on 16 vCPUs (AMD EPYC, Intel Xeon).", "r²SCAN+rVV10 elastic constants in VASP, 6 runs (99 to 101 atoms): 713 to 2,138 s each on 16 vCPUs (AMD EPYC, Intel Xeon).", "HSE06 levels in VASP, 4 runs (99 to 101 atoms): 231 to 324 s each on 16 vCPUs (AMD EPYC).", "r²SCAN optical spectrum in VASP, 4 runs (99 to 101 atoms): 613 to 938 s each on 16 vCPUs (AMD EPYC, Intel Xeon)."]}